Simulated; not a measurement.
{"formula": "Cs2GeF6", "space_group": "Fm-3m", "property": "band gap under pressure", "method": {"name": "r²SCAN, from cells of slightly less and more volume with the shape and atoms relaxed, at 0 K", "program": "dft", "known_error": "In our tests of r²SCAN on nine mostly stiff crystals without moments, the gap's dE/d ln V was on average 1.0 eV from the measured one and its dE/dP 7 meV per GPa, though a soft crystal's error per GPa can be many times that."}, "notes": ["The remaining notes are on the crystal's structure and ground state.", "The gap of a halide in r²SCAN is typically 25 to 35% too narrow, by our tests."], "structure": {"cell": {"a": 8.977}, "sites": [["Cs", "8c", 0.25, 0.25, 0.25], ["Ge", "4a", 0, 0, 0], ["F", "24e", 0.2013, 0, 0]], "relaxed_in": "r²SCAN", "starting_structure": "a measured one from the Crystallography Open Database"}, "values": {"gap_slope_with_pressure_meV_per_GPa": 134, "gap_slope_with_log_volume_eV": -2.5, "least_direct_gap_slope_with_log_volume_eV": -2.5, "hydrostatic_bulk_modulus_GPa": 18.6}, "ground_state": {"method": "r²SCAN", "program": "dft", "energy_above_hull_meV_per_atom": 0, "band_gap_eV": 7.37, "magnetic_order": "none"}, "notes_on_the_results": {"notes": ["With 2% less and more volume (steps of 0.02 in ln V), and the shape and atoms relaxed, the pressure changes by +0.40 and −0.35 GPa, which is a bulk modulus of 18.6 GPa.", "The r²SCAN gap changes by +50 meV when squeezed and by −50 meV when stretched, so dE/d ln V is −2.50 eV and dE/dP is 134.2 meV per GPa.", "The gap stays direct, so the least direct gap has nearly the same slope."]}, "run_times": {"this_property": ["r²SCAN relaxation in a fixed cell, 3 runs (9 atoms, 6×6×6 k-mesh): from 10 s (2 steps) to 15 s (3 steps) on 4 vCPUs (AMD EPYC), summing to 38 s.", "r²SCAN single point with band energies, 3 runs (9 atoms, 4×4×4 k-mesh, bands at 22 k-points): 7 to 8 s each on 4 vCPUs (AMD EPYC), summing to 23 s.", "Together these used 4.1 vCPU-minutes."]}}